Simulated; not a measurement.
{"formula": "BeCdSn2As4", "space_group": "I-4", "property": "point defect", "of": {"defect": "Sn vacancy", "site": ["Sn", "2b", 0, 0, 0.5]}, "method": {"name": "r²SCAN+rVV10 supercell at one k-point, searched from several starting structures in PBEsol, corrected for its size, and set against HSE06's band edges", "program": "VASP 6.6.1, with our DFT code for the band edges and the permittivity, and pydefect 0.10.1 for the correction"}, "notes": ["Charges from +2 to −4 were calculated, in a supercell of 48 atoms whose images lie 10.9 Å apart. There, at one mean-value k-point, away from Γ, VASP relaxed 39 defect structures with PBEsol, and then, with r²SCAN+rVV10, the best at each charge that the defect held. A relaxation stops, often at its first step in the second functional, once it is predicted to gain under 4 meV more in the first or 8 meV in the second, and that gain is counted. One that runs out of steps may have up to 50 meV left. The size correction (after Kumagai and Oba) uses a static permittivity of 13.9 to 14.1 by axis, from our DFT code's perturbation theory with r²SCAN. That functional gives this crystal a direct gap of only 0.51 eV, so the permittivity is a rough one, from a coarse k-mesh that avoids the points of high symmetry. Of two sites it is on the one that is lowest at a charge of −4, by 0.19 eV in PBEsol. Its other charges were started only there, and on another site its levels may differ.", "At a charge of −2 or above, the vacancy's holes can bond the anions around it in many ways. So further starting structures brought those anions together, or moved one towards the empty site. The most promising new structures, if any, were also relaxed in r²SCAN+rVV10, and count where it finds them clearly lower. A still lower one isn't ruled out.", "The remaining notes are on the crystal's structure and ground state.", "With spin–orbit coupling a gap in r²SCAN+rVV10 is usually too narrow, so it needn't be nearer the real one than the gap without."], "caution": "Some of these results are doubtful; see the notes after them.", "structure": {"cell": {"a": 5.817, "c": 11.733}, "sites": [["Be", "2a", 0, 0, 0], ["Cd", "2c", 0, 0.5, 0.25], ["Sn", "2b", 0, 0, 0.5], ["Sn", "2d", 0, 0.5, 0.75], ["As", "8g", 0.2238, 0.2248, 0.8854]], "relaxed_in": "r²SCAN+rVV10", "starting_structure": "a calculated one from the Open Quantum Materials Database"}, "values": {"host_band_gap_eV": 0.83, "stable_charges": [0], "further_charges_may_be_stable": true, "transition_levels": [], "formation_energy_with_fermi_level_at_valence_band_top_eV": {"+2": 2.1, "+1": 2.04, "0": 1.55, "-1": 2.79, "-3": 4.96}, "formation_energy_with_fermi_level_in_mid_gap_eV": 1.55, "growth_for_these_energies": {"favours_the_defect": "most", "chemical_potentials_from_elements_at_0_K_eV": {"Sn": -0.31}, "in_equilibrium_with": ["the phases into which the crystal would decompose, in its place", "solid BeSnAs₂ from the Materials Project", "solid BeAs₂ (structure by analogy)"]}, "opposite_growth": {"chemical_potentials_from_elements_at_0_K_eV": {"Sn": 0.0}, "in_equilibrium_with": ["the phases into which the crystal would decompose, in its place", "elemental Sn"], "adds_to_formation_energy_eV": 0.31}}, "ground_state": {"method": "r²SCAN+rVV10", "program": "our DFT code", "energy_above_hull_meV_per_atom": 22, "magnetic_order": "none"}, "notes_on_the_results": {"notes": ["Aligned by the mean electrostatic potential, HSE06's valence-band top lies 0.17 eV below r²SCAN+rVV10's, and its conduction-band bottom 0.19 eV above r²SCAN+rVV10's, whose gap is 0.48 eV with the supercell's settings. These values leave out spin–orbit coupling, which narrows the ground state's gap by 0.10 eV. Unless it is said below, a deep level stays put while those edges move, so its depth changes by that edge's shift.", "The defect is neutral at every Fermi level, with no level in the gap. No positive state was found to be stable in the gap (though the crossing (+1/0) lies only 0.49 eV inside the valence band). No negative state was found to be stable in the gap (though the crossing (0/−1) lies only 0.41 eV inside the conduction band).", "At a charge of 0, one As atom nearby moves 2.6 Å, into the empty site, and then has 3 As at 2.49 to 2.54 Å.", "At a charge of +2 it or the atoms near it can rearrange, but the best such structure that was found misses being stable by 0.55 eV where it comes nearest: one As atom nearby moves 2.5 Å, into the empty site, and then has 3 As at 2.48 to 2.52 Å.", "These energies put the crystal 22 meV per atom above its competing phases of other formulas, which is within the functional's error, so it is taken as level with them, which narrows the chemical potentials' range or fixes them.", "With the Fermi level at the conduction-band bottom, Cd on Sn's site and a distant vacancy of Cd together cost 0.6 eV less, so there this vacancy may turn into such a pair.", "These numbers aren't settled, and are only for information. With the Fermi level at the valence-band top, the formation energy came out at 4.17 eV at a charge of −2.", "With the Fermi level at the valence-band top, the formation energy is 6.02 eV at a charge of −4. By these runs that charge is never stable, and in a larger cell the defect may not keep it.", "At a charge of +1 and −1, where it isn't stable, the last carriers may be the band's own, which only so small a cell holds near the defect. The size correction reaches 2.0 eV, so the energy at a charge of −3 is less sure. At a charge of 0 it has in effect become As on Sn's site beside a vacancy of As. No barrier to that change was calculated, so a plain vacancy may persist, with other levels. Only the nearest neighbours are listed, so longer bonds may be left out.", "The remaining notes are on the crystal's structure and ground state.", "In r²SCAN+rVV10, a gap as narrow as this crystal's is often half the real one, or less."], "on_the_method": {"known_error": "This sort of defect wasn't checked systematically, but donors' levels deeper than 0.1 eV were 0.4 eV from measured ones on average, and anion vacancies' 0.6 eV; formation energies were 0.5 eV off for Schottky and Frenkel pairs, nearly all in halides, and a like calculation of neutral oxygen vacancies was 0.8 eV off."}}, "run_times": {"this_property": ["Our DFT code, r²SCAN single point, 2 runs (8 atoms): 9 s (4×4×4 k-mesh) and 15 s (200 k-points) on 4 vCPUs (AMD EPYC).", "Our DFT code, r²SCAN single point with band energies, 2 runs (8 atoms, 128 k-points): 10 s (bands at 3 k-points) and 24 s (bands at 97 k-points) on 4 vCPUs (AMD EPYC).", "Our DFT code, HSE06 single point with band energies (8 atoms, 75 k-points, bands at 1 k-point): 44 s on 16 vCPUs (AMD EPYC).", "Our DFT code, r²SCAN single point with band energies (8 atoms, 5×5×5 k-mesh, bands at 4 k-points): 15 s on 4 vCPUs (AMD EPYC).", "Our DFT code, r²SCAN DFPT permittivity and Born charges with their ground state (8 atoms, 4×4×4 k-mesh): 3.2 min on 16 vCPUs (AMD EPYC).", "Our DFT code, r²SCAN DFPT Γ-point phonons with their ground state (8 atoms, 4×4×4 k-mesh): 11 min on 16 vCPUs (AMD EPYC).", "pydefect, finite-size charge corrections, 38 runs: 2 to 3 s each on 4 vCPUs, summing to 78 s.", "Its runs, timed or not, include those on the perfect crystal, and any on an element, but not those behind its hull of competing phases."]}}